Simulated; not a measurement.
{"formula": "GaAl7N8", "space_group": "Cm", "property": "point defect", "of": {"defect": "Ga on Al's site", "site": ["Al", "2a", 0.0854, 0, 0.6667]}, "method": {"name": "r²SCAN supercell at one k-point, searched from several starting structures in PBEsol, corrected for its size, and set against HSE06's band edges, with the energies of the states that are stable or nearly so from a larger supercell of 128 atoms", "program": "VASP 6.6.1, with our DFT code for the band edges and the permittivity, and pydefect 0.10.1 for the correction", "known_error": "This sort of defect wasn't checked systematically, but donors' levels deeper than 0.1 eV were 0.4 eV from measured ones on average, and anion vacancies' 0.6 eV; formation energies were 0.5 eV off for Schottky and Frenkel pairs, nearly all in halides, and a like calculation of neutral oxygen vacancies was 0.8 eV off; those tests had no larger supercell."}, "notes": ["N₂ is taken as no richer than at 1000 K and 1 bar, and all else is at 0 K.", "An electron that might trap itself beside it wasn't sought. Only the nearest neighbours are listed, so longer bonds may be left out. An element's sites are numbered in the order in which the structure lists them. HSE06 often makes so wide a gap too narrow, by a few tenths of an eV or, in the widest, by over 2 eV, so levels may lie further from one edge or both than is given, and one just inside the true gap may be missed. The edges' error also passes into the formation energies of charged states, and of those with a shallow or localised carrier.", "The remaining notes are on the crystal's structure and ground state.", "The gap in r²SCAN is typically 20 to 30% too narrow, by our tests."], "caution": "Some of these results are doubtful; see the notes after them.", "values": {"host_band_gap_eV": 5.23, "stable_charges": [0], "transition_levels": [], "formation_energy_with_fermi_level_at_valence_band_top_eV": {"0": 0.08}, "formation_energy_with_fermi_level_in_mid_gap_eV": 0.08, "growth_for_these_energies": {"favours_the_defect": "most", "chemical_potentials_from_elements_at_0_K_eV": {"Ga": -0.28, "Al": -2.23}, "in_equilibrium_with": ["solid GaN from the Materials Project"]}}, "structure": {"cell": {"a": 10.018, "b": 6.231, "c": 7.364, "beta": 132.88}, "sites": [["Ga", "2a", 0, 0, 0], ["Al", "2a", 0.0854, 0, 0.6667], ["Al", "2a", 0.5012, 0, 0.0005], ["Al", "2a", 0.5827, 0, 0.666], ["Al", "4b", 0.2511, 0.2502, 0.5007], ["Al", "4b", 0.3348, 0.2494, 0.1681], ["N", "2a", 0.3109, 0, 0.0007], ["N", "2a", 0.3929, 0, 0.6667], ["N", "2a", 0.8053, 0, 1], ["N", "2a", 0.8928, 0, 0.6602], ["N", "4b", 0.0613, 0.2506, 0.5007], ["N", "4b", 0.1471, 0.2547, 0.1709]], "relaxed_in": "r²SCAN", "starting_structure": "an ordered model of a disordered alloy, made by putting other elements into a structure from the Materials Project or the Crystallography Open Database and relaxing it with the learned potential PET-OMat"}, "ground_state": {"method": "r²SCAN", "program": "our DFT code", "energy_above_hull_meV_per_atom": 3, "magnetic_order": "none"}, "notes_on_the_results": {"notes": ["Charges from +2 to −4 were calculated, in a supercell of 64 atoms whose images lie 9.6 Å apart. There, at one mean-value k-point, away from Γ, VASP relaxed 107 defect structures with PBEsol, and then, with r²SCAN, the best at each charge that the defect held. A relaxation stops, often at its first step in the second functional, once it is predicted to gain under 4 meV more in the first or 8 meV in the second, and that gain is counted. One that runs out of steps may have up to 50 meV left. The size correction (after Kumagai and Oba) uses a static permittivity of 7.9 to 9.2 by axis. Each of three sites of Al had its own search through the charges. The numbers here are for the site Al1, on which the defect costs least in r²SCAN, to within 0.1 eV, in mid-gap. Of the five sites that Al has, only three were calculated.", "Aligned by the mean electrostatic potential, HSE06's valence-band top lies 0.65 eV below r²SCAN's, and its conduction-band bottom 0.09 eV above r²SCAN's, whose gap is 4.49 eV with the supercell's settings. Unless it is said below, a deep level stays put while those edges move, so its depth changes by that edge's shift.", "With r²SCAN, VASP also relaxed the states that are stable or nearly so in a larger supercell, of 128 atoms whose images lie 11.8 Å apart, and corrected them likewise. That changed their energies by −0.01 eV at 0. The results include those changes, while the structures and any other state's energy are the first cell's. Counting from the valence-band top, the first cell alone gave no level in the gap.", "The defect is neutral at every Fermi level, with no level in the gap.", "At a charge of 0, it has 4 N at 1.95 Å, where Al had 4 N at 1.90 Å.", "These energies put the crystal 3 meV per atom above its competing phases of other formulas, which is within the functional's error, so it is taken as level with them, which narrows the chemical potentials' range or fixes them.", "The levels on the other sites are only for information, and are from r²SCAN's energies in the first supercell, counted from HSE06's valence-band top. On Al5 it costs 0.01 eV more in mid-gap, and has no level in the gap. On Al4 it costs 0.03 eV more in mid-gap, and has no level in the gap.", "With the Fermi level at the valence-band top, the formation energy is 2.56 eV at a charge of +2, 11.89 eV at −2, 18.34 eV at −3 and 24.84 eV at −4. By these runs those charges are never stable, and in a larger cell the defect may not keep them."]}, "run_times": {"this_property": ["Our DFT code, r²SCAN single point (16 atoms, 63 k-points): 11 s on 4 vCPUs (Intel Xeon Platinum 8259CL).", "Our DFT code, HSE06 single point (16 atoms, 32 k-points): 27 s on 16 vCPUs (Intel Xeon).", "Our DFT code, r²SCAN single point with band energies (16 atoms, 108 k-points, bands at 4 k-points): 22 s on 4 vCPUs (Intel Xeon Platinum 8259CL).", "Our DFT code, r²SCAN DFPT Γ-point phonons, permittivity and Born charges with their ground state (16 atoms, 63 k-points, 63-point k-mesh for the density and further k-points of its own for the field's response): 81 s on 4 vCPUs (Intel Xeon 6975P-C).", "pydefect, finite-size charge corrections, 116 runs: 1 to 4 s each on 4 vCPUs, summing to 3.8 min.", "Its runs, timed or not, include those on the perfect crystal, and any on an element, but not those behind its hull of competing phases."]}}